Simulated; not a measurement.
{"series": "The 180° wall on (100), in BaTiO₃, a bulk crystal with a and b held at SrTiO₃'s measured lattice constant (doi:10.1007/s002690000103) and c relaxed, as in an epitaxial film, with a defect at (0, 0.5, 0.5) of the non-polar parent's cell, in a supercell of 180 sites", "what_changes": "the defect", "about": "These values are gathered from the members' own records, and the series may have further members that aren't given here. A pair of members is compared in the methods that have both. The methods disagree on it if two put it in opposite orders, each by more than any stated margin, and it's otherwise too close to tell if one is within that margin. Signs are counted likewise. A percentage is null where the mean size is within the margin. Agreement between methods doesn't show that they're right.", "quantities": [{"quantity": "the defect's binding energy to the wall, in eV", "methods_and_checks": ["Plane-wave PAW DFT at 0 K in the DFT code. The structures are r²SCAN+rVV10's, and the other methods are single points on those. No measured binding energy was found. In cells of 1.5 to 2.25 times the area, those of 54 cases in wurtzites changed on average by 7% of their mean size (one more took another form), three in PbTiO₃ by 27% and nine in HfO₂ by 23%."], "members": [{"member": "a proton bound to O, with a charge of +1", "r²SCAN+rVV10": 0.012, "r²SCAN": 0.012, "PBEsol": 0.015, "LDA": 0.016, "HSE06": 0.014}, {"member": "a vacancy of O, with a charge of +2", "r²SCAN+rVV10": 0.041, "r²SCAN": 0.042, "PBEsol": 0.044, "LDA": 0.049, "HSE06": 0.047}], "agreement": {"margin": 0.02, "all methods": {"on_each_member's_sign": {"agree": 1, "disagree": 0, "too_close_to_tell": 1}, "on_each_pair's_order": {"agree": 1, "disagree": 0}}, "r²SCAN against r²SCAN+rVV10": {"on_each_member's_sign": {"agree": 1, "disagree": 0, "too_close_to_tell": 1}, "on_each_pair's_order": {"agree": 1, "disagree": 0}, "mean_difference": 0.0005, "mean_absolute_difference_as_percent_of_the_mean_size": 1.9, "mean_absolute_difference_in_changes_between_members_as_percent_of_their_mean_size": 3.4}, "PBEsol against r²SCAN+rVV10": {"on_each_member's_sign": {"agree": 1, "disagree": 0, "too_close_to_tell": 1}, "on_each_pair's_order": {"agree": 1, "disagree": 0}, "mean_difference": 0.003, "mean_absolute_difference_as_percent_of_the_mean_size": 11.3, "mean_absolute_difference_in_changes_between_members_as_percent_of_their_mean_size": 0.0}, "LDA against r²SCAN+rVV10": {"on_each_member's_sign": {"agree": 1, "disagree": 0, "too_close_to_tell": 1}, "on_each_pair's_order": {"agree": 1, "disagree": 0}, "mean_difference": 0.006, "mean_absolute_difference_as_percent_of_the_mean_size": 22.6, "mean_absolute_difference_in_changes_between_members_as_percent_of_their_mean_size": 13.8}, "HSE06 against r²SCAN+rVV10": {"on_each_member's_sign": {"agree": 1, "disagree": 0, "too_close_to_tell": 1}, "on_each_pair's_order": {"agree": 1, "disagree": 0}, "mean_difference": 0.004, "mean_absolute_difference_as_percent_of_the_mean_size": 15.1, "mean_absolute_difference_in_changes_between_members_as_percent_of_their_mean_size": 13.8}}}, {"quantity": "the barrier of the step through the defect, as the mean of its two directions, less the clean wall's, in eV", "methods_and_checks": ["Plane-wave PAW DFT at 0 K in the DFT code. The structures are r²SCAN+rVV10's, and the other methods are single points on those. These barriers are for a periodic cell, and none has been checked against a measurement. In AlN eight defects' effects on one changed by 100% of their mean size, on average, in a cell of twice the area. The wall was held flat, so that all the rows of atoms in one plane reverse together. A wall that moves row by row meets lower barriers."], "members": [{"member": "a proton bound to O, with a charge of +1", "r²SCAN+rVV10": 0.002, "r²SCAN": 0.001, "PBEsol": 0.002, "LDA": 0.0, "HSE06": -0.003}, {"member": "a vacancy of O, with a charge of +2", "r²SCAN+rVV10": -0.041, "r²SCAN": -0.042, "PBEsol": -0.037, "LDA": -0.038, "HSE06": -0.049}], "agreement": {"margin": 0.02, "all methods": {"on_each_member's_sign": {"agree": 1, "disagree": 0, "too_close_to_tell": 1}, "on_each_pair's_order": {"agree": 1, "disagree": 0}}, "r²SCAN against r²SCAN+rVV10": {"on_each_member's_sign": {"agree": 1, "disagree": 0, "too_close_to_tell": 1}, "on_each_pair's_order": {"agree": 1, "disagree": 0}, "mean_difference": -0.001, "mean_absolute_difference_as_percent_of_the_mean_size": 4.7, "mean_absolute_difference_in_changes_between_members_as_percent_of_their_mean_size": 0.0}, "PBEsol against r²SCAN+rVV10": {"on_each_member's_sign": {"agree": 1, "disagree": 0, "too_close_to_tell": 1}, "on_each_pair's_order": {"agree": 1, "disagree": 0}, "mean_difference": 0.002, "mean_absolute_difference_as_percent_of_the_mean_size": 9.3, "mean_absolute_difference_in_changes_between_members_as_percent_of_their_mean_size": 9.3}, "LDA against r²SCAN+rVV10": {"on_each_member's_sign": {"agree": 1, "disagree": 0, "too_close_to_tell": 1}, "on_each_pair's_order": {"agree": 1, "disagree": 0}, "mean_difference": 0.0005, "mean_absolute_difference_as_percent_of_the_mean_size": 11.6, "mean_absolute_difference_in_changes_between_members_as_percent_of_their_mean_size": 11.6}, "HSE06 against r²SCAN+rVV10": {"on_each_member's_sign": {"agree": 1, "disagree": 0, "too_close_to_tell": 1}, "on_each_pair's_order": {"agree": 1, "disagree": 0}, "mean_difference": -0.0065, "mean_absolute_difference_as_percent_of_the_mean_size": 30.2, "mean_absolute_difference_in_changes_between_members_as_percent_of_their_mean_size": 7.0}}}, {"quantity": "the highest climb to pass the defect, in the harder direction, less the clean wall's barrier, in eV", "methods_and_checks": ["Plane-wave PAW DFT at 0 K in the DFT code. The structures are r²SCAN+rVV10's, and the other methods are single points on those. These barriers are for a periodic cell, and none has been checked against a measurement. In AlN eight defects' effects on one changed by 100% of their mean size, on average, in a cell of twice the area. The wall was held flat, so that all the rows of atoms in one plane reverse together. A wall that moves row by row meets lower barriers."], "members": [{"member": "a proton bound to O, with a charge of +1", "r²SCAN+rVV10": 0.014, "r²SCAN": 0.015, "PBEsol": 0.018, "LDA": 0.019, "HSE06": 0.015}, {"member": "a vacancy of O, with a charge of +2", "r²SCAN+rVV10": 0.042, "r²SCAN": 0.042, "PBEsol": 0.045, "LDA": 0.05, "HSE06": 0.047}], "agreement": {"margin": 0.02, "all methods": {"on_each_member's_sign": {"agree": 1, "disagree": 0, "too_close_to_tell": 1}, "on_each_pair's_order": {"agree": 1, "disagree": 0}}, "r²SCAN against r²SCAN+rVV10": {"on_each_member's_sign": {"agree": 1, "disagree": 0, "too_close_to_tell": 1}, "on_each_pair's_order": {"agree": 1, "disagree": 0}, "mean_difference": 0.0005, "mean_absolute_difference_as_percent_of_the_mean_size": 1.8, "mean_absolute_difference_in_changes_between_members_as_percent_of_their_mean_size": 3.6}, "PBEsol against r²SCAN+rVV10": {"on_each_member's_sign": {"agree": 1, "disagree": 0, "too_close_to_tell": 1}, "on_each_pair's_order": {"agree": 1, "disagree": 0}, "mean_difference": 0.0035, "mean_absolute_difference_as_percent_of_the_mean_size": 12.5, "mean_absolute_difference_in_changes_between_members_as_percent_of_their_mean_size": 3.6}, "LDA against r²SCAN+rVV10": {"on_each_member's_sign": {"agree": 1, "disagree": 0, "too_close_to_tell": 1}, "on_each_pair's_order": {"agree": 1, "disagree": 0}, "mean_difference": 0.0065, "mean_absolute_difference_as_percent_of_the_mean_size": 23.2, "mean_absolute_difference_in_changes_between_members_as_percent_of_their_mean_size": 10.7}, "HSE06 against r²SCAN+rVV10": {"on_each_member's_sign": {"agree": 1, "disagree": 0, "too_close_to_tell": 1}, "on_each_pair's_order": {"agree": 1, "disagree": 0}, "mean_difference": 0.003, "mean_absolute_difference_as_percent_of_the_mean_size": 10.7, "mean_absolute_difference_in_changes_between_members_as_percent_of_their_mean_size": 14.3}}}]}